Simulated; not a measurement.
{"formula": "Zn2P2S6", "space_group": "C2/m", "property": "relaxed structure and formation energy", "method": {"name": "r²SCAN+rVV10", "program": "dft", "known_error": "On layered crystals in our tests, it missed measured formation enthalpies by 0.08 eV per atom and volumes by 1.9% on average. Its competing phases and elements may have used any of our builds. Put on one zero, their energies agreed within 0.13 meV per atom in nine of ten, but about one magnetic run in fifty ended in another state."}, "notes": ["A learned potential took the relaxation's first steps, and DFT finished it. No distortion of lower symmetry was looked for, except any that an order of spins or orbitals brings, so the crystal may be unstable against one.", "The hull is built from a list of measured and predicted phases of these elements, in the same method. Most of those were relaxed by a learned potential and then loosely by DFT, which in a few left the potential's cell as it was.", "A label such as S1 counts that element's sites, in the structure's order.", "The formation energy is relative to hcp Zn, black P (measured enthalpies usually start from red P or else from white P, which lies higher) and orthorhombic S₈.", "The gap in r²SCAN+rVV10 is typically 20 to 30% too narrow, by our tests."], "values": {"formation_energy_eV_per_atom": -0.531, "energy_above_hull_meV_per_atom": 0, "cohesive_energy_eV_per_atom": 3.42, "band_gap_eV": 2.51, "gap_is_direct": false, "least_direct_gap_eV": 2.82, "density_g_per_cm3": 3.23, "volume_Å3_per_atom": 19.79, "magnetic_order": "none", "dimensions_of_bonding": 2, "is_polar": false, "nearest_neighbours_Å": {"P–S": 2.03, "Zn–S": 2.55}, "neighbours": {"Zn": "6 S at 2.55 Å [ZnS₆ octahedron, angles 85 to 96°]", "P": "3 S at 2.03 Å and 1 P at 2.19 Å", "S1": "1 P at 2.03 Å and 2 Zn at 2.55 Å", "S2": "1 P at 2.03 Å and 2 Zn at 2.55 Å"}, "shortest_distances_of_other_pairs_Å": {"Zn–Zn": 3.43}, "lowest_mixture_of_other_formulas": [{"formula": "Zn3P2S8", "space_group": "P-4n2", "share_of_atoms": 0.433, "formation_energy_eV_per_atom": -0.581, "structure_is_from": "the Materials Project"}, {"formula": "P4S7", "space_group": "P2_1/c", "share_of_atoms": 0.367, "formation_energy_eV_per_atom": -0.223, "structure_is_from": "the Materials Project"}, {"formula": "ZnS", "space_group": "F-43m", "share_of_atoms": 0.2, "formation_energy_eV_per_atom": -0.973, "structure_is_from": "the Materials Project"}], "energy_above_that_mixture_meV_per_atom": -3}, "measured": ["Measured: density 3.207 g/cm³ (monoclinic, calculated from lattice parameters, X-ray).", "Measured: density 3.207 g/cm³ (monoclinic, calculated from X-ray cell).", "Measured: density 3.24 g/cm³ (monoclinic, calculated from lattice parameters, X-ray).", "Measured: optical gap 3.4 eV.", "Measured: optical gap 3.3 eV (taking the gap as direct, at room temperature, from a Tauc plot of absorption, on a single crystal)."], "structure": {"cell": {"a": 5.946, "b": 10.297, "c": 6.758, "beta": 106.93}, "sites": [["Zn", "4g", 0, 0.1674, 0], ["P", "4i", 0.4434, 0, 0.8303], ["S", "4i", 0.2505, 0, 0.2462], ["S", "8j", 0.2474, 0.3345, 0.2474]], "relaxed_in": "r²SCAN+rVV10", "before_relaxation": {"source": "a calculated one from the Materials Project", "space_group": "C2/m", "cell": {"a": 6.011, "b": 10.41, "c": 7.493, "beta": 105.37}, "sites": [["Zn", "4g", 0, 0.167, 0], ["P", "4i", 0.4493, 0, 0.847], ["S", "4i", 0.245, 0, 0.2236], ["S", "8j", 0.2384, 0.3355, 0.2238]]}}, "notes_on_the_results": {"notes": ["Through its 6 S, Zn shares edges with 3 Zn, and corners with 6 P. Through its 3 S, P shares corners with 6 Zn.", "The strongest bonds, judged by their lengths, form layers, and the shortest contact between those is P–S at 3.78 Å.", "Another structure of this formula, one built by analogy with a form of HgPS₃, in space group P-1, lies 4 meV per atom above the crystal, which counts as a tie, and its volume is about 6% larger.", "No moments survive from a start with parallel spins.", "The band gap is indirect, from a point near k = (0.33, 1, −0.4) to Γ. The least direct gap lies at a point near k = (0.27, 1, −0.32). Here k is in the reciprocal axes of the conventional cell."]}, "run_times": {"relaxation_and_ground_state": ["r²SCAN+rVV10 single point (10 atoms, 48 k-points, spin-polarised): 3 s on one H100 GPU.", "r²SCAN+rVV10 relaxation (10 atoms, 48 k-points, 8 steps): 11 s on 4 vCPUs (Intel Xeon 6975P-C).", "r²SCAN+rVV10 relaxation (10 atoms, 192 k-points, 2 steps): 5 s on 16 vCPUs (AMD EPYC).", "r²SCAN+rVV10 single point with band energies, 4 runs (10 atoms, 48 k-points): from 11 s (bands at 119 k-points) to 19 s (bands at 54 k-points) on 4 vCPUs, summing to 55 s.", "Together these used 5.7 vCPU-minutes and 3 s of an H100."]}}